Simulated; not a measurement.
{"formula": "Cs2KBP2", "space_group": "C2/m", "property": "lattice thermal conductivity", "of": {"temperature_K": 300}, "method": {"name": "the phonons' Boltzmann equation with three-phonon, four-phonon and isotope scattering, and wave-like tunnelling between branches, on forces from r²SCAN+rVV10", "program": "The DFT code, and phono3py 4.13, with our own scripts for the force constants, the four-phonon rates and the isotopes' scattering", "known_error": "In our test of r²SCAN near 300 K on 7 crystals with such strongly damped phonons, it was typically a factor of 1.4 from the measured value, and mostly too low. Our first tests had four-phonon rates from the quartic constants alone. With this record's method, on r²SCAN's or r²SCAN+rVV10's forces from the DFT code, 68 crystals' conductivities near 300 K lay a median of 12% above their measured values, and missed them by a factor of 1.3 on average. Most of those have no molecular ion."}, "notes": ["Cs and K are ordered here on sites with like surroundings, over which a real sample may mix them at random. The conductivity is the ordered model's. Scattering by disorder is left out, so the disordered alloy's may be several times lower, above all where it mixes unlike masses.", "The conductivity is a mean over directions, for the perfect lattice as it is at 0 K, whether or not that survives to this temperature.", "The force constants were fitted to the forces in 118 randomly displaced supercells, with Born charges found by perturbation theory with r²SCAN.", "The strongest bonds set the cubic forces' share, which says little of a loosely held atom.", "The carriers' medians are weighted by the heat that each mode carries, and that of the free path needn't be the product of the other two. These medians follow whichever modes still carry the heat, so more scattering can raise them.", "Branches are counted from the lowest at each wavevector.", "The phonons' mesh has 750 wavevectors, and a listed mode's share of the heat is that of all its equivalent wavevectors together. The modes nearest Γ also stand for the longer waves that the mesh misses, so their shares, and those of the lowest frequencies, depend on the mesh.", "Tunnelling between branches is in the conductivity, and is left out of the shares of the heat and of the medians.", "An element's sites are numbered in the order in which the structure lists them.", "Wavevectors q are in the reciprocal axes of the conventional cell.", "The remaining notes are on the crystal's structure and ground state.", "The gap in r²SCAN+rVV10 is typically 20 to 30% too narrow, by our tests."], "caution": "Some of these results are doubtful; see the notes after them.", "structure": {"cell": {"a": 13.274, "b": 5.456, "c": 13.108, "beta": 119.03}, "sites": [["Cs", "4i", 0.3213, 0, 0.4083], ["Cs", "4i", 0.4846, 0, 0.8202], ["K", "4i", 0.2032, 0, 0.8643], ["B", "2a", 0, 0, 0], ["B", "2c", 0, 0, 0.5], ["P", "4i", 0.0288, 0, 0.3812], ["P", "4i", 0.1523, 0, 0.085]], "relaxed_in": "r²SCAN+rVV10", "starting_structure": "a calculated one from the Alexandria database"}, "values": {"conductivity_W_per_m_K": 0.47, "conductivity_by_axis_W_per_m_K": {"a": 0.4, "b": 0.62, "c": 0.43}, "principal_conductivities_W_per_m_K": [0.36, 0.44, 0.62], "isotopically_pure_conductivity_W_per_m_K": 0.48, "conductivity_in_100_nm_grains_W_per_m_K": 0.4, "conductivity_by_axis_within_one_100_nm_grain_W_per_m_K": {"a": 0.35, "b": 0.54, "c": 0.35}, "frequency_below_which_heat_is_carried_in_100_nm_grains_cm-1": {"50%": 27, "90%": 110}, "percent_of_heat_by_the_lowest_three_branches_in_100_nm_grains": 61, "lattice_thermal_diffusivity_mm2_per_s": 0.44, "isochoric_heat_capacity_MJ_per_m3_K": 1.07, "heat_carriers": {"median_free_path_nm": 9.8, "median_speed_km_per_s": 1.4, "median_lifetime_ps": 6.6, "percent_of_heat_capacity_that_carries_half_the_heat": 0.83}, "frequency_below_which_heat_is_carried_cm-1": {"50%": 22, "90%": 89}, "percent_of_heat_by_frequency_cm-1": {"0 to 20": 43, "20 to 40": 32, "40 to 60": 9, "60 to 80": 4, "80 to 100": 3, "100 to 120": 2, "120 to 140": 2, "over 140": 4}, "percent_of_heat_by_branch": {"1": 19, "2": 23, "3": 25, "4": 5, "5": 4, "6": 3, "7 to 36": 21}, "modes_that_carry_the_most_heat": [{"branch": 3, "at": "q = (0, 1/15, 0)", "equivalent_wavevectors": 2, "frequency_cm-1": 13, "speed_km_per_s": 3.2, "lifetime_ps": 47, "percent_of_heat": 5.0}, {"branch": 3, "at": "q = (1/5, 0, −1/5)", "equivalent_wavevectors": 2, "frequency_cm-1": 17, "speed_km_per_s": 2.9, "lifetime_ps": 29, "percent_of_heat": 3.6}, {"branch": 2, "at": "q = (1/5, 1/15, −1/5)", "equivalent_wavevectors": 4, "frequency_cm-1": 13, "speed_km_per_s": 1.7, "lifetime_ps": 37, "percent_of_heat": 2.5}, {"branch": 2, "at": "q = (0, 0, 1/5)", "equivalent_wavevectors": 2, "frequency_cm-1": 10, "speed_km_per_s": 1.7, "lifetime_ps": 56, "percent_of_heat": 2.3}, {"branch": 3, "at": "q = (1/5, 1/15, −1/5)", "equivalent_wavevectors": 4, "frequency_cm-1": 22, "speed_km_per_s": 2.8, "lifetime_ps": 10, "percent_of_heat": 2.0}, {"branch": 2, "at": "q = (0, 1/15, 1/5)", "equivalent_wavevectors": 4, "frequency_cm-1": 12, "speed_km_per_s": 1.7, "lifetime_ps": 28, "percent_of_heat": 1.9}, {"branch": 3, "at": "q = (1/5, 0, 0)", "equivalent_wavevectors": 2, "frequency_cm-1": 16, "speed_km_per_s": 2.6, "lifetime_ps": 18, "percent_of_heat": 1.9}, {"branch": 3, "at": "q = (0, 0, 1/5)", "equivalent_wavevectors": 2, "frequency_cm-1": 17, "speed_km_per_s": 2.8, "lifetime_ps": 15, "percent_of_heat": 1.8}], "heat_capacity_weighted_anharmonic_linewidth_percent_of_frequency": 4.9, "cubic_forces_at_classical_thermal_displacements_percent_of_harmonic": 23, "four_phonon_percent_of_heat_carrying_phonons_scattering": 13, "tunnelling_percent_of_conductivity": 23}, "ground_state": {"method": "r²SCAN+rVV10", "program": "dft", "energy_above_hull_meV_per_atom": 14, "magnetic_order": "none"}, "notes_on_the_results": {"notes": ["The isotopes' scattering is by Tamura's formula, with each atom's density of modes from our own sum over 27,777 wavevectors, in place of phono3py's widths.", "The four-phonon rates are our own sum of the golden rule. Beside the quartic constants, their amplitude has the cubic ones in second order, which cancel much of the quartic term where stiff bonds swing.", "Resonances, which the three-phonon rates already count, are subtracted from the four-phonon ones, and a rate that then falls below zero is set to zero.", "The direction of the lowest principal value lies 15° from the normal to b and c.", "The conductivity would be 12% higher without four-phonon scattering, and 1% lower in the relaxation-time approximation.", "Our own correction for the longest sound waves, which phono3py's mesh samples poorly, gives 11% of the conductivity.", "The grains' walls are taken to scatter every phonon. The conductivity in grains includes 0.11 W/(m K) of tunnelling, which was calculated again with the walls' scattering added to the modes' widths. The values by axis within one grain include tunnelling.", "Tunnelling isn't calculated again for the mean values without four-phonon scattering and with one isotope of each element, but is held at 0.11 W/(m K).", "By the fitted force constants, the lowest optical mode at Γ is 34 cm⁻¹, with 95% of its kinetic energy on Cs (89% on Cs2); and the lowest mode of the waves that double the cell, at q = (0, 0, 1/2), is 21 cm⁻¹, moving the atoms mostly along a, with 74% of its kinetic energy on Cs (70% on Cs2), 14% on K and 11% on P. Under 40 cm⁻¹ the fit can be off by tens of cm⁻¹, and can hide a weak instability. A mode can be low because its atoms are heavy, so these shares needn't show which atom is held most loosely.", "At 300 K its phonons are strongly damped. Heat then also shifts their frequencies, which is left out, and can change the value by a third or more.", "A separate calculation of its harmonic spectrum, by frozen waves, found no imaginary mode at its own wavevectors."]}, "run_times": {"this_property": ["Drawing of randomly displaced supercells: 2 s on 4 vCPUs (AMD EPYC).", "r²SCAN+rVV10 single point, 122 runs: from 7 s (36 atoms, 6 k-points) to 45 s (60 atoms, 8 k-points) on 16 vCPUs (Intel Xeon), summing to 38 min.", "r²SCAN DFPT permittivity and Born charges with their ground state (12 atoms, 40 k-points, further k-points of its own for the field's response): 23 s on 16 vCPUs (Intel Xeon).", "phono3py and our own script, phonon Boltzmann transport with three-phonon scattering and randomly sampled four-phonon processes, after a fit of force constants to given forces (12 atoms, 750 three-phonon q-points): 12 min on 16 vCPUs (AMD EPYC).", "Together these used 14 vCPU-hours."]}}